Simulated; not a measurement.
{"property": "core-level binding energies and their shifts (XPS)", "surface": "bare Ru(0001)", "species": "RuCpEt(CO)2 (dicarbonyl(cyclopentadienyl)(ethyl)ruthenium), after a reaction on the surface. It is split into C8H10ORu (bonded to the surface's Ru) and CO (bonded to the surface's Ru). Within the adsorbate 1 Ru–C bond opened.", "structure_from": "r²SCAN+rVV10 in our DFT code relaxed it, after a search with a learned potential. That search was for the whole adsorbate and met this product on the way, so other products may lie lower, and the barrier to it wasn't calculated. In that functional it lies at -3.71 eV from the clean slab and the free adsorbate.", "series": ["Core levels of the products of the adsorption of compounds of Ru on bare Ru(0001), changing the ligands", "Core levels of the products of the adsorption of RuCpEt(CO)2 on the close-packed faces of bare metals, changing the metal", "Core levels of the products of the adsorption of RuCpEt(CO)2 on the metals, nitrides and oxides that meet in selective deposition, changing the surface", "Core levels of the products of the adsorption of RuCpEt(CO)2 on Ru(0001), changing how the surface is ended"], "slab": "The slab was cut from the bulk crystal, with 4 atomic layers. The lowest 2 are held at the bulk's places. Here its cell has 65 Ru, 9 C, 10 H and 2 O in all, on 1.01 nm², which makes 0.99 of the added species per nm².", "definition": "A binding energy is the energy that takes one electron out of that atom's core shell, with the other electrons relaxed and the nuclei held, as in the main line of an X-ray photoelectron spectrum (XPS). It counts from the Fermi level. For a shift from a gas, the clean face's work function is added. A shift is this line less the other, so that a positive one is a higher binding energy. Its initial-state part is the change in the depth of the shell's Kohn–Sham level without a hole, and its final-state part is the rest, which is negative where the hole is better screened. Satellites, multiplets and vibrations are left out.", "method": "Plane-wave PAW DFT in VASP 6.6.1, in r²SCAN, RPBE and PBEsol, all on that one structure, with a cutoff of 450 eV, real-space projectors, Gaussian smearing of 0.15 eV, a shifted 3×3 mesh, and the Coulomb kernel cut off across the vacuum. The PAW files are Ru, C, H and O. Each energy is the difference of two self-consistent total energies, with and without the hole (ΔSCF). The hole is spherical and has no spin, and the rest of the core is frozen. The runs have no spin. The electron goes to the Fermi level. Our own classical correction, for a charge and its mirror image with the calculated dipole, takes out the repulsion of the hole's periodic images. Charges are Bader's, from critic2, and count the hole's own. They're only a rough guide to a shift, since a hole makes its atom's basin swell, and the border between two atoms of one element moves easily. So a species' gain of Bader electrons overstates what the hole draws from the slab, most of all where its atom is bonded to the surface. A bond here is a distance within about 0.4 Å of the sum of two covalent radii.", "scale": "The calculation gives only differences, so each functional is made to match one measured line of each element, which no shift depends on: Ru 3d5/2 at 280 eV from the Fermi level in ruthenium (as given by the X-Ray Data Booklet); O 1s at 539.9 eV in H2O gas (as given by Ozaki et al., 2016); C 1s at 290.84 eV in CH4 gas (as given by Wang and Chong, 2025).", "known_errors": "Our lab check was on faces of metals, clean and with atoms or small molecules. r²SCAN missed 19 measured shifts of the substrate's own top atoms by 0.07 eV on average, or 20% of their mean size (RPBE by 0.06 eV and PBEsol by 0.06 eV), and by 0.1 at most, and had the right sign in 15 of the 15 of 0.2 eV or more. It missed 34 binding energies by 0.20 eV on average, or 0.05% (RPBE by 0.26 eV and PBEsol by 0.27 eV), and by 0.7 at most. In a change of those from one species or surface to another it missed by 0.29 eV, or 23% of the changes' mean size. That met our own marks. It had no case like this one, with such a species on this sort of substrate, so these values' errors may be larger. A transition metal's own line in a compound is less sure: r²SCAN missed 6 measured shifts of Ti, Cr, Fe and Co between gases by 0.45 eV on average, or 18% (HSE06 by 0.30 eV). On the molecules by which we chose the PAW files, r²SCAN's shifts differed on average from those of all-electron PySCF, whose whole core relaxes, by 0.34 eV for Ru (5%; 3 molecules; 0.07 eV in the final-state part alone), 0.03 eV for O (2%; 8 molecules; 0.05 eV in the final-state part alone) and 0.05 eV for C (1%; 10 molecules; 0.03 eV in the final-state part alone). In tests on Al, Cu or Ru, a line moved by 0.02 eV on average and 0.07 at most with the holes twice as far apart, at the same coverage (6 holes, in PBEsol); by 0.01 eV on average and 0.02 at most with a finer k-mesh (6 holes, in PBEsol); by 0.04 eV on average and 0.14 at most with a cutoff of 600 eV and exact projectors (6 holes, in r²SCAN). At the top of a tall species the holes' distance moved one by 0.11 eV. No thicker slab of a metal was tested. No shift of a surface species from a free molecule was checked against measurements, and such a one also has the error of the face's vacuum level. The lines are for this coverage, and include the field of the species in the other cells. In three PBEsol tests outside metals, a quarter of the coverage moved a line by 0.14 to 0.37 eV, or 14 to 27% of the species' change to the vacuum level. A line also depends on its structure: bonds 0.02 Å shorter moved one molecule's Hf 4f by 0.22 eV.", "not_calculated": "The lines of 1 further sort of atom in or beside the species.", "substrate": {"about": "Its own lines are of a hole in a supercell of 96 atoms of the bulk crystal, at the slab's calculated lattice. The scales' crystals have lattices of their own, so even a pure metal's line can differ a little from the one that sets its scale.", "binding_energy_eV": {"Ru 3d5/2": {"r²SCAN": 279.99, "RPBE": 280.0, "PBEsol": 279.99}}, "clean_face's_work_function_eV": {"r²SCAN": 5.05, "RPBE": 4.87, "PBEsol": 5.17}, "work_function_with_the_species_in_r²SCAN_eV": 4.18}, "lines": [{"line": "Ru 3d5/2", "atom": "Ru1", "which_is": "Ru in C8H10ORu, bonded to 7 C, and to 3 Ru of the surface", "atoms_like_it_with_itself": 1, "bond_lengths_ang": {"C": "1.93 to 2.30", "surface Ru": [2.58, 2.79, 2.85]}, "height_over_the_clean_face's_outermost_heavy_atom_ang": 2.3, "binding_energy_eV": {"r²SCAN": 280.34, "RPBE": 280.31, "PBEsol": 280.28}, "shifts": [{"from": "the substrate's own line", "eV": {"r²SCAN": 0.35, "RPBE": 0.32, "PBEsol": 0.29}, "initial-state_part_in_r²SCAN_eV": 0.07, "final-state_part_in_r²SCAN_eV": 0.28}, {"from": "free RuCpEt(CO)2's Ru bonded to 8 C", "eV": {"r²SCAN": -1.89, "RPBE": -1.89, "PBEsol": -1.63}, "initial-state_part_in_r²SCAN_eV": 1.02, "final-state_part_in_r²SCAN_eV": -2.91}], "in_r²SCAN": {"bader_charge_without_and_with_the_hole_e": [0.55, 0.18], "species'_gain_of_bader_electrons_with_the_hole": 1.04, "correction_for_the_hole's_images_already_included_eV": 0.0}}, {"line": "O 1s", "atom": "O2", "which_is": "O in C8H10ORu, bonded to C, and to Ru of the surface", "atoms_like_it_with_itself": 1, "bond_lengths_ang": {"C": [1.22], "surface Ru": [2.32]}, "height_over_the_clean_face's_outermost_heavy_atom_ang": 2.2, "binding_energy_eV": {"r²SCAN": 531.37, "RPBE": 531.34, "PBEsol": 531.46}, "shifts": [{"from": "free RuCpEt(CO)2's O bonded to C", "eV": {"r²SCAN": -2.38, "RPBE": -2.42, "PBEsol": -2.18}, "initial-state_part_in_r²SCAN_eV": 0.54, "final-state_part_in_r²SCAN_eV": -2.92}], "in_r²SCAN": {"bader_charge_without_and_with_the_hole_e": [-1.17, -0.77], "species'_gain_of_bader_electrons_with_the_hole": 0.84, "correction_for_the_hole's_images_already_included_eV": 0.0}}, {"line": "C 1s", "atom": "C3", "which_is": "C in CO, bonded to O, and to 3 Ru of the surface", "atoms_like_it_with_itself": 1, "bond_lengths_ang": {"O": [1.2], "surface Ru": [2.05, 2.11, 2.15]}, "height_over_the_clean_face's_outermost_heavy_atom_ang": 1.4, "binding_energy_eV": {"r²SCAN": 284.93, "RPBE": 284.91, "PBEsol": 285.11}, "shifts": [{"from": "free RuCpEt(CO)2's C bonded to O and Ru", "eV": {"r²SCAN": -2.71, "RPBE": -2.61, "PBEsol": -2.39}, "initial-state_part_in_r²SCAN_eV": 0.37, "final-state_part_in_r²SCAN_eV": -3.08}], "in_r²SCAN": {"bader_charge_without_and_with_the_hole_e": [0.58, -0.1], "species'_gain_of_bader_electrons_with_the_hole": 1.16, "correction_for_the_hole's_images_already_included_eV": 0.0}}, {"line": "C 1s", "atom": "C4", "which_is": "C in C8H10ORu, bonded to O and Ru, and to 2 Ru of the surface", "atoms_like_it_with_itself": 1, "bond_lengths_ang": {"O": [1.22], "Ru": [1.93], "surface Ru": [2.06, 2.61]}, "height_over_the_clean_face's_outermost_heavy_atom_ang": 1.8, "binding_energy_eV": {"r²SCAN": 285.58, "RPBE": 285.52, "PBEsol": 285.72}, "shifts": [{"from": "free RuCpEt(CO)2's C bonded to O and Ru", "eV": {"r²SCAN": -2.06, "RPBE": -2.0, "PBEsol": -1.79}, "initial-state_part_in_r²SCAN_eV": 0.99, "final-state_part_in_r²SCAN_eV": -3.05}], "in_r²SCAN": {"bader_charge_without_and_with_the_hole_e": [0.65, -0.05], "species'_gain_of_bader_electrons_with_the_hole": 1.03, "correction_for_the_hole's_images_already_included_eV": 0.0}}, {"line": "O 1s", "atom": "O5", "which_is": "O in CO, bonded to C", "atoms_like_it_with_itself": 1, "bond_lengths_ang": {"C": [1.2]}, "height_over_the_clean_face's_outermost_heavy_atom_ang": 2.6, "binding_energy_eV": {"r²SCAN": 530.22, "RPBE": 530.23, "PBEsol": 530.34}, "shifts": [{"from": "free RuCpEt(CO)2's O bonded to C", "eV": {"r²SCAN": -3.52, "RPBE": -3.52, "PBEsol": -3.29}, "initial-state_part_in_r²SCAN_eV": -0.29, "final-state_part_in_r²SCAN_eV": -3.23}], "in_r²SCAN": {"bader_charge_without_and_with_the_hole_e": [-1.14, -0.76], "species'_gain_of_bader_electrons_with_the_hole": 0.93, "correction_for_the_hole's_images_already_included_eV": 0.0}}, {"line": "C 1s", "atom": "C6", "which_is": "C in C8H10ORu, bonded to 2 H, C and Ru", "atoms_like_it_with_itself": 1, "bond_lengths_ang": {"H": [1.09, 1.13], "C": [1.52], "Ru": [2.18]}, "height_over_the_clean_face's_outermost_heavy_atom_ang": 2.7, "binding_energy_eV": {"r²SCAN": 283.3, "RPBE": 283.37, "PBEsol": 283.46}, "shifts": [{"from": "free RuCpEt(CO)2's C bonded to 2 H, C and Ru", "eV": {"r²SCAN": -1.08, "RPBE": -1.17, "PBEsol": -0.96}, "initial-state_part_in_r²SCAN_eV": 1.47, "final-state_part_in_r²SCAN_eV": -2.55}], "in_r²SCAN": {"bader_charge_without_and_with_the_hole_e": [-0.14, -1.03], "species'_gain_of_bader_electrons_with_the_hole": 0.73, "correction_for_the_hole's_images_already_included_eV": -0.01}}, {"line": "C 1s", "atom": "C7", "which_is": "C in C8H10ORu, bonded to H, 2 C and Ru", "atoms_like_it_with_itself": 5, "bond_lengths_ang": {"H": [1.08], "C": [1.42, 1.43], "Ru": [2.25]}, "height_over_the_clean_face's_outermost_heavy_atom_ang": 4.3, "doubt": "The hole draws much of an electron from the slab, although it lies over 4 Å above the surface. That state may be weak in a spectrum, whose main line would then lie higher.", "binding_energy_eV": {"r²SCAN": 284.74, "RPBE": 284.74, "PBEsol": 284.81}, "shifts": [{"from": "free RuCpEt(CO)2's C bonded to H, 2 C and Ru", "eV": {"r²SCAN": -0.97, "RPBE": -1.04, "PBEsol": -0.87}, "initial-state_part_in_r²SCAN_eV": 0.97, "final-state_part_in_r²SCAN_eV": -1.94}], "in_r²SCAN": {"bader_charge_without_and_with_the_hole_e": [-0.06, -1.23], "species'_gain_of_bader_electrons_with_the_hole": 0.81, "range_of_the_like_atoms'_initial-state_shifts_from_this_one_eV": [-0.1, 0.04], "correction_for_the_hole's_images_already_included_eV": -0.05}}, {"line": "C 1s", "atom": "C8", "which_is": "C in C8H10ORu, bonded to 3 H and C", "atoms_like_it_with_itself": 1, "bond_lengths_ang": {"H": [1.09, 1.09, 1.1], "C": [1.52]}, "height_over_the_clean_face's_outermost_heavy_atom_ang": 3.8, "binding_energy_eV": {"r²SCAN": 284.38, "RPBE": 284.43, "PBEsol": 284.37}, "shifts": [{"from": "free RuCpEt(CO)2's C bonded to 3 H and C", "eV": {"r²SCAN": -0.71, "RPBE": -0.78, "PBEsol": -0.62}, "initial-state_part_in_r²SCAN_eV": 1.07, "final-state_part_in_r²SCAN_eV": -1.78}], "in_r²SCAN": {"bader_charge_without_and_with_the_hole_e": [0.01, -1.11], "species'_gain_of_bader_electrons_with_the_hole": 0.67, "correction_for_the_hole's_images_already_included_eV": -0.09}}, {"line": "Ru 3d5/2", "atom": "Ru9", "which_is": "surface Ru bonded to 9 Ru, and to C and Ru of the species", "atoms_like_it_with_itself": 2, "bond_lengths_ang": {"Ru": "2.61 to 2.81", "species C": [2.05], "species Ru": [2.79]}, "height_over_the_clean_face's_outermost_heavy_atom_ang": 0.2, "binding_energy_eV": {"r²SCAN": 279.72, "RPBE": 279.74, "PBEsol": 279.75}, "shifts": [{"from": "the substrate's own line", "eV": {"r²SCAN": -0.28, "RPBE": -0.25, "PBEsol": -0.24}, "initial-state_part_in_r²SCAN_eV": -0.29, "final-state_part_in_r²SCAN_eV": 0.01}], "in_r²SCAN": {"bader_charge_without_and_with_the_hole_e": [0.08, -0.22], "range_of_the_like_atoms'_initial-state_shifts_from_this_one_eV": [0.0, 0.07], "correction_for_the_hole's_images_already_included_eV": 0.0}}, {"line": "Ru 3d5/2", "atom": "Ru10", "which_is": "surface Ru bonded to H and 9 Ru", "atoms_like_it_with_itself": 1, "bond_lengths_ang": {"H": [1.91], "Ru": "2.57 to 2.73"}, "height_over_the_clean_face's_outermost_heavy_atom_ang": 0.0, "binding_energy_eV": {"r²SCAN": 279.69, "RPBE": 279.69, "PBEsol": 279.72}, "shifts": [{"from": "the substrate's own line", "eV": {"r²SCAN": -0.31, "RPBE": -0.3, "PBEsol": -0.27}, "initial-state_part_in_r²SCAN_eV": -0.26, "final-state_part_in_r²SCAN_eV": -0.05}], "in_r²SCAN": {"bader_charge_without_and_with_the_hole_e": [0.03, -0.25], "correction_for_the_hole's_images_already_included_eV": 0.0}}, {"line": "Ru 3d5/2", "atom": "Ru11", "which_is": "surface Ru bonded to 9 Ru, and to O and C of the species", "atoms_like_it_with_itself": 1, "bond_lengths_ang": {"Ru": "2.58 to 2.75", "species O": [2.32], "species C": [2.61]}, "height_over_the_clean_face's_outermost_heavy_atom_ang": 0.0, "binding_energy_eV": {"r²SCAN": 279.76, "RPBE": 279.76, "PBEsol": 279.79}, "shifts": [{"from": "the substrate's own line", "eV": {"r²SCAN": -0.23, "RPBE": -0.23, "PBEsol": -0.2}, "initial-state_part_in_r²SCAN_eV": -0.18, "final-state_part_in_r²SCAN_eV": -0.05}], "in_r²SCAN": {"bader_charge_without_and_with_the_hole_e": [0.13, -0.16], "correction_for_the_hole's_images_already_included_eV": 0.0}}, {"line": "Ru 3d5/2", "atom": "Ru12", "which_is": "surface Ru bonded to 9 Ru, and to C of the species", "atoms_like_it_with_itself": 2, "bond_lengths_ang": {"Ru": "2.59 to 2.80", "species C": [2.11]}, "height_over_the_clean_face's_outermost_heavy_atom_ang": 0.1, "binding_energy_eV": {"r²SCAN": 279.58, "RPBE": 279.6, "PBEsol": 279.61}, "shifts": [{"from": "the substrate's own line", "eV": {"r²SCAN": -0.41, "RPBE": -0.4, "PBEsol": -0.39}, "initial-state_part_in_r²SCAN_eV": -0.37, "final-state_part_in_r²SCAN_eV": -0.04}], "in_r²SCAN": {"bader_charge_without_and_with_the_hole_e": [0.08, -0.22], "correction_for_the_hole's_images_already_included_eV": 0.0}}], "agreement_of_the_functionals": {"shifts_whose_sign_they_agree_on": 13, "shifts_whose_sign_they_disagree_on": 0, "their_mean_span": "0.16 eV, or 12% of the shifts' mean size"}, "clean_face's_top_atoms'_binding_energies_in_r²SCAN_eV": ["Ru bonded to 9 Ru, 0.0 Å deep: 279.65", "Ru bonded to 12 Ru, 2.0 Å deep: 280.16"], "structure": {"about": "In Å, with z along the outward normal. The atoms with lines are numbered, and the rest of the species and the slab's nearest atoms follow.", "cell_ang": [[10.788, 0.0, 0.0], [-5.394, 9.343, 0.0], [0.0, 0.0, 22.0]], "atoms": ["Ru1 0.00 0.00 0.00", "O2 -1.07 -2.83 -0.08", "C3 2.72 1.97 -0.89", "C4 -0.58 -1.78 -0.47", "O5 2.93 2.16 0.28", "C6 1.94 -0.91 0.39", "C7 0.40 0.97 1.99", "C8 1.98 -1.94 1.51", "Ru9 1.35 1.14 -2.16", "Ru10 2.76 -1.19 -2.31", "Ru11 -1.29 -3.51 -2.29", "Ru12 2.74 3.57 -2.26", "C -0.57 -0.07 2.15", "C -1.72 0.31 1.39", "C -1.47 1.58 0.79", "C -0.15 1.98 1.16", "H -0.47 -0.97 2.73", "H -2.63 -0.27 1.29", "H -2.18 2.16 0.21", "H 0.35 2.88 0.85", "H 1.39 0.99 2.41", "H 2.97 -2.41 1.55", "H 1.24 -2.74 1.38", "H 1.80 -1.48 2.48", "H 2.28 -1.53 -0.49", "H 2.66 -0.12 0.55", "Ru 0.05 -1.14 -2.32", "Ru 4.15 1.16 -2.26", "Ru 2.76 -2.73 -4.36", "Ru 4.10 -0.38 -4.36", "Ru -1.29 -5.06 -4.35", "Ru 1.42 4.27 -4.37", "Ru -2.63 -2.73 -4.36", "Ru 1.43 -0.37 -4.39", "Ru -1.25 1.15 -2.29", "Ru 0.07 -2.74 -4.40", "Ru 1.39 5.83 -2.32", "Ru 2.77 1.96 -4.38", "Ru 0.08 1.94 -4.36", "Ru 4.12 -3.51 -2.32", "Ru 0.05 3.54 -2.32", "Ru 5.46 -1.16 -2.32", "Ru 0.10 -5.83 -2.32", "Ru 1.44 -3.55 -2.34", "Ru -2.68 -1.14 -2.33", "Ru 2.75 -5.83 -2.33", "Ru 6.77 1.18 -2.32"]}, "run_times": ["the ground state of a slab in VASP, in PBEsol and then RPBE and then r²SCAN (86 atoms): 1,484 s on 16 vCPUs (AMD EPYC).", "a core hole of a slab in VASP, in PBEsol and then RPBE and then r²SCAN, 12 runs (86 atoms): 1,291 to 3,741 s each on 16 vCPUs (AMD EPYC, Intel Xeon)."]}